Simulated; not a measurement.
{"formula": "Sr3Au2Zn2Sb4", "space_group": "P-3m1", "property": "Mössbauer parameters", "of": {"nucleus": "197Au"}, "method": {"name": "r²SCAN+rVV10", "program": "dft", "known_error": "Those of linear gold(I) were 11 to 38% too small, and those of square-planar gold(III) up to 1.9 mm/s off, most of all where the measured one is near zero."}, "notes": ["Spin–orbit coupling is left out, which can move the gradients at and beside Au and Sb. In our tests it moved some heavy elements' by next to nothing, and Bi's in Bi₂Se₃ by over half.", "The line was fitted to shifts from −1.47 to +2.45 mm/s, so one outside that range may be further off."], "caution": "The crystal's structure or ground state is in some doubt; see the notes after the results.", "values": {"sites": {"Au": {"isomer_shift_mm_per_s": null, "quadrupole_splitting_mm_per_s": 4.39, "Vzz_1e21_V_per_m2": 41.3, "asymmetry": 0, "Vzz_axis": "along c"}}}, "structure": {"cell": {"a": 4.637, "c": 16.246}, "sites": [["Sr", "1a", 0, 0, 0], ["Sr", "2c", 0, 0, 0.27], ["Au", "2d", "1/3", "2/3", 0.1364], ["Zn", "2d", "1/3", "2/3", 0.5643], ["Sb", "2d", "1/3", "2/3", 0.3945], ["Sb", "2d", "1/3", "2/3", 0.8657]], "relaxed_in": "r²SCAN+rVV10", "starting_structure": "a calculated one, made by putting other elements into a structure from the Materials Project or the Crystallography Open Database and relaxing it with the learned potential PET-OMat"}, "ground_state": {"method": "r²SCAN+rVV10", "program": "dft", "energy_above_hull_meV_per_atom": 10, "magnetic_order": "none"}, "notes_on_the_results": {"notes": ["The parameters are for atoms at rest. Velocities are for the γ ray of 77.3 keV. The splitting has the sign of eQVzz, for the ground level's tabulated quadrupole moment Q of +547 mb (Stone, IAEA, INDC(NDS)-0833, 2021).", "At Au the isomer shift comes out as +3.11 mm/s.", "By Löwdin's projections in the DFT code, Au's d orbitals hold 9.68 electrons, and dxy + dx²−y² − (dxz + dyz)/2 − dz² is −0.06, with z along the axis of Vzz. These counts move charge from anions to cations, so they compare only between sites with like neighbours, and to about 0.03 electron. A positive imbalance makes Vzz more positive, but uneven p orbitals, which aren't counted, often outweigh it.", "The isomer shift is against a source in Pt, from the density at the nucleus by a straight line that is fitted to the measured shifts of 12 sites. It misses those by nearly a fifth of their range, so the shift isn't given as a value.", "The remaining notes are on the crystal's structure and ground state.", "The ground state's bands, in r²SCAN+rVV10, touch or overlap only slightly, and that functional can close a real gap."]}, "run_times": {"this_property": ["r²SCAN+rVV10 single point with electric field gradients (11 atoms, 784 k-points): 46 s on 4 vCPUs (Intel Xeon).", "r²SCAN+rVV10 single point with electric field gradients on a coarser k-mesh as a check (11 atoms, 324 k-points): 31 s on 4 vCPUs (Intel Xeon).", "r²SCAN+rVV10 single point (11 atoms, 324 k-points): 13 s on 16 vCPUs (AMD EPYC).", "Together these used 8.6 vCPU-minutes."]}}